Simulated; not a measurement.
{"formula": "RbPbInCl4", "space_group": "I4mm", "property": "refractive index and optical absorption", "method": {"name": "r²SCAN with spin–orbit coupling, by independent particles, with the shift that would give HSE06's gap without the coupling, and without excitons, local fields or phonons", "program": "dft", "known_error": "In our tests it missed 15 measured gaps of compounds of Tl, Pb or Bi by 0.4 eV on average, mostly too low, and eight refractive indices were 4% too high."}, "notes": ["Each transition is smeared by 0.1 eV, which limits how well an onset is placed.", "If this is a halide perovskite, its gap with the coupling is far too narrow: in our tests by 0.5 eV with germanium, and in static cubic cells by 1.1 to 2.1 with tin and 1.5 with lead.", "The remaining notes are on the crystal's structure and ground state.", "Without spin–orbit coupling, the gap in r²SCAN+rVV10 of a halide of Tl or Pb is typically about 10% too narrow.", "With spin–orbit coupling a gap in r²SCAN+rVV10 is usually too narrow, so it needn't be nearer the real one than the gap without."], "structure": {"cell": {"a": 5.571, "c": 16.135}, "sites": [["Rb", "2a", 0, 0, 0], ["Pb", "2a", 0, 0, 0.3644], ["In", "2a", 0, 0, 0.7174], ["Cl", "2a", 0, 0, 0.195], ["Cl", "2a", 0, 0, 0.5534], ["Cl", "4b", 0, 0.5, 0.3814]], "relaxed_in": "r²SCAN+rVV10", "starting_structure": "a calculated one from the Alexandria database"}, "values": {"refractive_index_at_long_wavelengths": 1.93, "electronic_permittivity": 3.73, "refractive_index_at_589_nm": 2.07, "refractive_index_at_589_nm_by_polarisation": {"across c": 2.09, "along c": 2.03}, "birefringence_at_long_wavelengths": 0.01, "birefringence_at_589_nm": 0.052, "abbe_number": null, "onset_of_direct_absorption_at_1_per_μm_eV": 2.48, "onset_above_band_gap_eV": 0.0, "onset_of_direct_absorption_at_10_per_μm_eV": 3.71, "direct_absorption_at_589_nm_per_μm": 0, "efficiency_of_an_ideal_solar_cell_0.5_μm_thick_by_direct_absorption_percent": 12.8}, "ground_state": {"method": "r²SCAN+rVV10", "program": "dft", "energy_above_hull_meV_per_atom": 127, "magnetic_order": "none"}, "notes_on_the_results": {"notes": ["Every transition is moved up by 0.38 eV, which without the coupling would make the least direct gap 3.39 eV, as in HSE06. The coupling narrows r²SCAN's least direct gap by 0.91 eV, to 2.10 eV, which the shift makes 2.48 eV. The band gap is taken as 2.48 eV too, since the change in r²SCAN's would leave the one in HSE06 at 2.49 eV, above that direct gap.", "Some polarisation reaches 1 per μm at 2.48 eV, and at 3.04 eV all of them do, a spread of 0.56 eV. By axis, it is first reached at 2.48 eV across c and 3.04 eV along c.", "Up to 9 eV, the mean ε₂, smoothed by 0.1 eV, has peaks of 5.3 at 5.5 eV and 2.5 at 7.2 eV.", "The mean index rises by 0.1663 from 656 to 486 nm, for an Abbe number of 6.4, which doesn't count, since the crystal absorbs at or near those wavelengths.", "Sunlight (AM1.5G) offers 6.5 mA/cm² above the band gap of 2.48 eV, of which a film 500 nm thick on a mirror, with no reflection at its front, absorbs 6.4. With only the radiative loss of a perfect absorber with that gap, a film's efficiency would be 12.8%.", "Without the coupling, by the same functional and shift, absorption would reach 1 per μm at 3.39 eV, which is 0.01 eV above its band gap of 3.38 eV; the spread between polarisations would be 0.64 eV; the index at 589 nm would be 1.98; the Abbe number would be 13.3; a film's efficiency would be 1.7%."]}, "run_times": {"this_property": ["r²SCAN single point, 2 runs (7 atoms): 6 s (32 k-points) and 10 s (147 k-points) on 4 vCPUs (Intel Xeon).", "r²SCAN single point with band energies, 4 runs (7 atoms, 32 k-points): from 7 s (bands at 6 k-points) to 26 s (bands at 52 k-points) on 4 vCPUs (Intel Xeon), summing to 68 s.", "HSE06 single point with band energies (7 atoms, 32 k-points, bands at 3 k-points): 11 s on 16 vCPUs (Intel Xeon).", "r²SCAN+SOC single point with band energies (7 atoms, 32 k-points, with a search for the band edges over many further k-points): 15 s on 16 vCPUs (Intel Xeon).", "r²SCAN+SOC single point with independent-particle optics (7 atoms, 75 k-points, 9,375-point k-mesh for the optics, 150 bands): 15 min on 16 vCPUs (Intel Xeon).", "r²SCAN single point with independent-particle optics (7 atoms, 75 k-points, 9,375-point k-mesh for the optics, 75 bands): 2.3 min on 16 vCPUs (Intel Xeon).", "r²SCAN single point with independent-particle optics (7 atoms, 75 k-points, 75 bands, k·p interpolation between the k-points): 43 s on 4 vCPUs (Intel Xeon).", "Together these used 4.8 vCPU-hours."]}}